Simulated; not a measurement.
{"material": "amorphous SiO₂/largely crystalline HfO₂ with an oxide layer of Yb", "family": "dipole layers between amorphous silica and largely crystalline hafnia", "design": {"dopant": "Yb", "codopant": null, "share": 50}, "added_cations_1e14_per_cm2": {"Yb": 7.26}, "method": "Learned potentials made this structure. NEP89 quenched the two films, and PET-MAD relaxed them, and then, with every mass set to 25 u, melted the middle of the stack at 5000 K, held it at 3200 K for 4.5 ps, cooled it to 1400 K in 9 ps and then to 100 K, and relaxed it. r²SCAN in VASP at 420 eV (PAW, Γ point, dipole correction) then relaxed it for up to 12 steps, towards 0.12 eV/Å. Atoms tagged 0 stayed where the potentials put them, and those tagged 2 moved as one body. A threshold shift is the vacuum step of a blank, which is the same stack with a layer of HfO₂, less this stack's. The learned potential is poor for open 4f shells, so it melted Lu in place of Yb, and only the DFT relaxation tells the two apart. There Yb is trivalent, with its 4f electrons held in the core, so their levels are left out of the gap. Our DFT code has no PAW file of Eu, Gd or Yb with 4f in the core, so VASP calculated these cells. The undoped ones are our DFT code's.", "check_against_measurements": "This method missed its check: for six elements, differences between mean shifts were 0.32 V off, where 0.25 was allowed and predicting no change gives 0.44. That supports a large change's direction, and not its size. The other quantities are unchecked. No measured shift was compared for Yb.", "limits": "There is no silicon channel, gate metal or fixed charge, and the layer was put at the interface by hand. The potentials have no explicit long-range electrostatics. PET-MAD's energies favour large dipoles more than r²SCAN's do, so it probably exaggerates differences between layers. The slab's free faces can set its gap. The melt's height is fixed by an assumed volume for each oxide, which the added thickness mostly repeats.", "note": "This is one small glass. Its step scatters from glass to glass by 0.6 to 1.2 V, depending on the layer, so only the mean of many is a prediction. A state's shares are of its weight inside VASP's PAW spheres, and another division would give other shares.", "zero_of_the_shifts": "The blank only adds HfO₂ to HfO₂, which should shift nothing, yet its vacuum step lies 0.26 ± 0.05 V from that of the stack with no layer, for an unknown cause. So the zero of these shifts is unsure by about that much, and those from the blank were mostly more negative than the measured ones.", "threshold_shift_of_all_cells_V": {"mean": -0.272, "standard_error": 0.088, "cells": 127, "mean_from_the_stack_with_no_layer": -0.004}, "r2SCAN": {"vacuum_step_hafnia_less_silica_eV": -2.558, "slab_gap_eV": 2.621, "highest_filled_state_shares": {"O": 0.93, "Si": 0.0, "Hf": 0.0, "Yb": 0.07}, "lowest_empty_state_shares": {"O": 0.17, "Si": 0.0, "Hf": 0.83, "Yb": 0.0}, "threshold_shift_V": 0.883, "largest_force_left_eV_per_angstrom": 0.38, "dopants": {"Yb": {"effective_coordination_number": 4.58, "oxygen_bond_angstrom": 2.154, "share_of_its_oxygens_on_Si": 0.52, "share_of_its_oxygens_on_Hf": 0.48}}, "Si_O_Si_bridges": 40, "oxygens_on_one_Si": 16, "O_O_bonds": 0}, "structure_from_the_learned_potentials": {"cell_angstrom": [10.5, 10.5, 29.0], "elements": "O O O Si O O O Si Si Si O O O O Si O O O O O O O O O O Si Si O O O Si Si O Si O O Si O O O Si Si Si O Si O O Si O O O O O O O O Si O Si O O Si Si O Si O Si Si O Si O O O Hf O O Hf O O Hf O O O Hf O O Hf Hf Hf O O Hf Hf O O O Hf Hf O O O O O O O Hf O Hf Hf Hf O O O O O O O Hf O O Hf O O Hf O Hf O O O Hf Hf O Hf O O O O O O O O Hf Hf O Yb Yb O O O O O O Yb Yb O Yb Yb O O Yb O O Yb O", "tags": "10011101101011011000001010011010111000100000101001110010001011000011011122122111111212222111221121222212211112121222111122112111111121211222212111111111111111111111", "positions_angstrom": [[8.54, 9.854, 12.103], [8.244, 7.063, 5.068], [1.873, 1.411, 6.887], [2.053, 4.502, 10.469], [7.452, 2.428, 16.226], [2.055, 6.082, 10.095], [1.326, 9.439, 7.156], [6.635, 6.523, 10.429], [10.193, 2.887, 9.475], [7.905, 9.722, 8.363], [7.747, 7.297, 15.789], [9.821, 8.393, 6.346], [7.702, 7.544, 11.113], [1.728, 4.042, 12.032], [4.308, 3.884, 6.276], [2.658, 1.072, 11.351], [5.734, 3.1, 10.268], [9.495, 9.501, 8.693], [7.973, 9.884, 5.153], [5.726, 4.216, 5.553], [7.394, 2.097, 5.42], [3.8, 10.243, 7.381], [10.17, 7.386, 13.68], [7.485, 3.846, 7.47], [7.232, 5.901, 9.074], [7.238, 3.66, 5.857], [0.405, 1.994, 6.636], [1.161, 3.59, 9.528], [6.398, 5.321, 11.528], [1.698, 5.361, 7.623], [4.825, 8.183, 11.774], [2.68, 9.256, 8.004], [3.572, 4.129, 10.256], [2.365, 10.014, 11.153], [9.986, 2.018, 10.767], [7.784, 0.582, 7.483], [1.443, 4.853, 6.093], [3.001, 4.612, 5.582], [4.391, 3.81, 12.624], [8.394, 4.509, 5.078], [8.338, 4.94, 8.328], [3.43, 1.327, 7.277], [1.965, 6.646, 8.562], [0.536, 7.417, 8.619], [7.41, 9.188, 11.262], [4.382, 4.26, 7.88], [9.182, 4.179, 9.44], [0.031, 8.687, 7.749], [7.431, 8.528, 7.325], [2.313, 9.632, 9.548], [3.384, 8.875, 11.754], [5.955, 9.323, 11.976], [0.649, 3.451, 6.0], [0.347, 5.81, 5.289], [7.135, 9.765, 9.749], [4.195, 2.248, 6.189], [9.213, 5.822, 5.604], [9.158, 5.789, 7.231], [5.823, 3.758, 11.784], [9.852, 1.128, 5.756], [2.156, 7.472, 15.27], [2.897, 3.729, 13.213], [8.248, 0.815, 5.929], [3.086, 7.684, 7.944], [8.273, 8.459, 5.91], [10.147, 2.132, 8.032], [1.952, 8.703, 16.255], [4.45, 3.294, 9.23], [3.798, 1.894, 8.749], [7.499, 8.841, 16.204], [0.991, 9.893, 12.074], [5.219, 7.34, 10.387], [9.2, 1.009, 21.656], [5.277, 9.845, 22.357], [9.891, 5.711, 19.926], [4.003, 2.703, 23.554], [5.476, 6.166, 22.044], [6.799, 9.272, 20.49], [9.498, 7.896, 21.256], [3.508, 4.455, 19.412], [3.1, 6.069, 18.096], [1.676, 0.968, 18.019], [0.649, 9.684, 16.141], [2.896, 7.728, 23.301], [9.18, 9.829, 19.778], [1.108, 4.379, 21.861], [5.37, 2.633, 22.014], [7.83, 0.966, 23.192], [0.439, 6.375, 21.844], [10.166, 1.076, 14.094], [7.151, 2.651, 19.44], [7.557, 0.536, 19.717], [2.656, 4.382, 23.164], [3.457, 9.683, 23.749], [8.952, 3.736, 21.394], [7.37, 6.594, 20.999], [0.038, 2.577, 22.121], [2.522, 0.883, 19.868], [6.075, 8.114, 22.846], [6.925, 5.953, 23.542], [3.862, 4.286, 21.519], [6.39, 4.351, 21.637], [7.468, 6.078, 18.441], [8.79, 9.487, 23.155], [1.202, 8.323, 22.391], [0.909, 6.23, 18.457], [9.133, 3.926, 18.144], [5.972, 2.441, 17.536], [8.123, 4.576, 19.756], [8.051, 7.587, 22.716], [6.161, 0.586, 18.319], [9.199, 2.636, 23.674], [0.38, 2.44, 16.272], [1.525, 2.712, 23.726], [1.626, 6.137, 23.605], [1.18, 0.72, 22.186], [1.159, 9.746, 20.006], [8.187, 7.865, 19.505], [3.767, 9.862, 19.288], [4.81, 6.17, 19.925], [10.287, 9.816, 21.593], [3.93, 7.756, 21.643], [9.399, 0.948, 17.876], [3.472, 7.75, 19.462], [6.214, 0.023, 23.932], [4.782, 9.973, 17.284], [7.604, 8.92, 17.849], [3.745, 2.45, 19.591], [1.858, 8.269, 17.859], [0.243, 2.693, 18.274], [9.126, 1.36, 15.786], [4.944, 7.14, 13.009], [7.962, 4.279, 23.04], [5.081, 4.146, 18.1], [6.493, 0.904, 21.628], [1.869, 6.675, 20.269], [0.239, 5.851, 16.598], [6.724, 2.718, 23.522], [9.355, 6.012, 23.052], [3.88, 0.906, 21.678], [4.081, 5.994, 23.563], [0.139, 9.729, 18.254], [2.755, 1.102, 23.325], [0.708, 2.095, 20.168], [7.128, 5.361, 13.776], [5.507, 6.144, 17.545], [5.998, 9.367, 15.858], [1.559, 4.193, 18.666], [2.41, 2.377, 13.945], [2.625, 4.998, 14.196], [6.856, 3.435, 12.959], [8.955, 4.893, 14.633], [9.926, 9.39, 13.515], [2.268, 1.346, 15.863], [5.665, 5.549, 15.472], [0.816, 1.594, 12.297], [3.968, 6.524, 14.652], [4.722, 8.04, 17.84], [8.528, 9.912, 15.493], [0.509, 5.814, 14.481], [9.94, 7.799, 18.376], [3.152, 9.79, 16.026], [8.703, 5.538, 16.593], [4.349, 1.533, 16.7]]}, "structure_after_r2SCAN": {"cell_angstrom": [10.5, 10.5, 29.0], "elements": "O O O Si O O O Si Si Si O O O O Si O O O O O O O O O O Si Si O O O Si Si O Si O O Si O O O Si Si Si O Si O O Si O O O O O O O O Si O Si O O Si Si O Si O Si Si O Si O O O Hf O O Hf O O Hf O O O Hf O O Hf Hf Hf O O Hf Hf O O O Hf Hf O O O O O O O Hf O Hf Hf Hf O O O O O O O Hf O O Hf O O Hf O Hf O O O Hf Hf O Hf O O O O O O O O Hf Hf O Yb Yb O O O O O O Yb Yb O Yb Yb O O Yb O O Yb O", "tags": "10011101101011011000001010011010111000100000101001110010001011000011011122122111111212222111221121222212211112121222111122112111111121211222212111111111111111111111", "positions_angstrom": [[8.47, 9.76, 12.177], [8.244, 7.063, 5.068], [1.873, 1.411, 6.887], [2.17, 4.512, 10.494], [8.085, 2.265, 16.143], [2.117, 6.076, 10.095], [1.326, 9.439, 7.156], [6.617, 6.474, 10.413], [10.208, 2.889, 9.477], [7.905, 9.722, 8.363], [8.338, 7.021, 15.879], [9.821, 8.393, 6.346], [7.658, 7.501, 11.129], [1.97, 4.157, 12.13], [4.308, 3.884, 6.276], [2.806, 1.022, 11.319], [5.881, 3.046, 10.099], [9.495, 9.501, 8.693], [7.973, 9.884, 5.153], [5.726, 4.216, 5.553], [7.394, 2.097, 5.42], [3.8, 10.243, 7.381], [10.377, 7.236, 13.408], [7.485, 3.846, 7.47], [7.239, 5.905, 9.053], [7.238, 3.66, 5.857], [0.405, 1.994, 6.636], [1.196, 3.563, 9.675], [6.484, 5.228, 11.476], [1.698, 5.361, 7.623], [4.78, 8.081, 11.762], [2.68, 9.256, 8.004], [3.675, 4.088, 10.27], [2.444, 9.984, 11.097], [9.976, 1.998, 10.754], [7.784, 0.582, 7.483], [1.443, 4.853, 6.093], [3.001, 4.612, 5.582], [4.688, 3.487, 12.504], [8.394, 4.509, 5.078], [8.338, 4.94, 8.328], [3.43, 1.327, 7.277], [1.965, 6.646, 8.562], [0.536, 7.417, 8.619], [7.354, 9.142, 11.275], [4.382, 4.26, 7.88], [9.225, 4.201, 9.433], [0.031, 8.687, 7.749], [7.431, 8.528, 7.325], [2.327, 9.637, 9.522], [3.338, 8.774, 11.731], [5.882, 9.256, 11.953], [0.649, 3.451, 6.0], [0.347, 5.81, 5.289], [7.14, 9.737, 9.761], [4.195, 2.248, 6.189], [9.213, 5.822, 5.604], [9.158, 5.789, 7.231], [6.075, 3.609, 11.631], [9.852, 1.128, 5.756], [2.554, 7.332, 14.909], [3.234, 3.575, 13.158], [8.248, 0.815, 5.929], [3.086, 7.684, 7.944], [8.273, 8.459, 5.91], [10.147, 2.132, 8.032], [2.606, 8.568, 15.895], [4.518, 3.268, 9.193], [3.798, 1.894, 8.749], [8.233, 8.616, 16.146], [1.013, 9.918, 11.903], [5.182, 7.244, 10.372], [10.084, 0.778, 21.322], [6.16, 9.614, 22.023], [10.676, 5.57, 19.554], [4.886, 2.472, 23.22], [6.359, 5.935, 21.71], [7.686, 8.996, 20.286], [10.399, 7.65, 20.967], [4.276, 4.288, 19.06], [3.836, 5.879, 17.693], [2.448, 0.774, 17.754], [1.414, 9.679, 15.87], [3.779, 7.497, 22.967], [10.031, 9.512, 19.523], [1.992, 4.148, 21.527], [6.253, 2.402, 21.68], [8.713, 0.735, 22.858], [1.322, 6.144, 21.51], [10.353, 0.975, 13.886], [7.824, 2.428, 19.201], [8.364, 0.189, 19.312], [3.539, 4.151, 22.83], [4.34, 9.452, 23.415], [9.856, 3.52, 21.058], [8.245, 6.33, 20.712], [0.921, 2.346, 21.787], [3.361, 0.679, 19.557], [6.959, 7.883, 22.512], [7.808, 5.722, 23.208], [4.746, 4.055, 21.184], [7.274, 4.12, 21.303], [8.298, 5.779, 18.216], [9.673, 9.256, 22.82], [2.085, 8.092, 22.057], [1.684, 6.031, 18.065], [9.908, 3.633, 17.923], [6.558, 2.217, 17.395], [8.871, 4.286, 19.492], [8.934, 7.356, 22.382], [6.833, 0.342, 18.077], [10.082, 2.405, 23.34], [1.0, 2.141, 16.065], [2.408, 2.481, 23.392], [2.51, 5.906, 23.271], [2.063, 0.489, 21.852], [2.01, 9.543, 19.688], [9.131, 7.541, 19.244], [4.552, 9.622, 18.955], [5.61, 5.978, 19.54], [11.171, 9.585, 21.259], [4.813, 7.525, 21.309], [10.095, 0.737, 17.802], [4.271, 7.528, 19.103], [7.097, -0.208, 23.598], [5.464, 9.773, 16.952], [8.338, 8.786, 17.787], [4.56, 2.263, 19.188], [2.608, 8.105, 17.498], [1.033, 2.476, 18.024], [9.708, 1.174, 15.694], [4.912, 7.025, 12.972], [8.846, 4.048, 22.705], [5.807, 4.025, 17.744], [7.376, 0.673, 21.294], [2.705, 6.422, 19.898], [0.907, 5.575, 16.273], [7.607, 2.487, 23.188], [10.238, 5.781, 22.718], [4.763, 0.675, 21.344], [4.964, 5.763, 23.229], [0.93, 9.552, 17.986], [3.639, 0.871, 22.991], [1.614, 1.898, 19.883], [7.735, 5.118, 13.459], [6.434, 6.004, 17.225], [6.808, 9.228, 15.668], [2.336, 3.994, 18.326], [2.662, 2.217, 13.784], [3.162, 4.757, 14.246], [7.245, 3.265, 12.654], [9.597, 4.662, 14.337], [10.084, 9.261, 13.293], [2.907, 1.065, 15.581], [6.395, 5.387, 15.148], [0.944, 1.601, 12.178], [4.474, 6.266, 14.759], [5.423, 7.803, 17.421], [9.321, 9.639, 15.486], [1.041, 5.772, 14.076], [10.742, 7.618, 17.989], [3.898, 9.527, 15.629], [9.421, 5.156, 16.329], [4.991, 1.292, 16.447]]}, "run_times": ["melt and quench of 2 cells with the learned potential PET-MAD, 64 runs (164 atoms): 2,050 to 5,884 s each on 4 vCPUs (AMD EPYC, Intel Xeon).", "r²SCAN relaxation in VASP, 128 runs (164 atoms): 921 to 14,231 s each on 16 vCPUs (AMD EPYC, Intel Xeon).", "HSE06 single point in VASP, 4 runs (164 atoms): 1,206 to 1,840 s each on 16 vCPUs (AMD EPYC)."]}